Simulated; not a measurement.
{"formula": "CeC2", "space_group": "I4/mmm", "property": "relaxed structure and ground state", "method": {"name": "revPBE+D3", "program": "dft", "in_general": "The crystal is relaxed with density functional theory in a plane-wave PAW code, using revPBE+D3, with spin. That is revPBE, a GGA functional, with the D3(BJ) correction for dispersion forces. DFT starts from a learned potential's guess (PET-MAD or PET-OMat) where that lies near the starting structure, and from the starting structure too where the guess goes far. A few collinear magnetic orders are tried wherever a moment survives, and the relaxation keeps the starting symmetry unless such an order lowers it. All this is at 0 K, for perfectly ordered crystals, without zero-point energy, spin–orbit coupling or a Hubbard U."}, "notes": ["Ce's 4f electrons are in the valence. Functionals often place such levels poorly, and we haven't tested revPBE+D3 on them."], "structure": {"cell": {"a": 3.72, "c": 6.26}, "sites": [["Ce", "2a", 0, 0, 0], ["C", "4e", 0, 0, 0.395]], "relaxed_in": "revPBE+D3", "starting_structure": "a measured one from the Crystallography Open Database", "before_relaxation": {"space_group": "I4/mmm", "cell": {"a": 3.875, "c": 6.477}, "sites": [["Ce", "2a", 0, 0, 0], ["C", "4e", 0, 0, 0.4011]]}}, "values": {"volume_Å3_per_atom": 14.44, "density_g_per_cm3": 6.29, "formation_energy_eV_per_atom": -0.125, "band_gap_eV": 0.0, "magnetic_order": "none"}, "measured": ["Measured at an unlisted temperature: a = 3.875 Å and c = 6.477 Å (Atoji, Journal of Chemical Physics 46, 1891, 1967; COD 1528322). The relaxed volume is 10.9% smaller. In the measured cell, the relaxed fractional coordinates put every atom within 0.04 Å of its measured place. One C atom's nearest C in the measured crystal lies at 1.28 Å, and in the relaxed one those two lie 1.31 Å apart. Either the calculation or the measurement may be at fault, since published coordinates are often much less sure than the cell."], "notes_on_the_results": {"notes": ["Relaxed CeC₂: space group I4/mmm, 3 atoms in the primitive cell, 14.44 Å³ per atom, 6.29 g/cm³", "Neighbours: Ce has 10 C (2 at 2.47 and 8 at 2.71 Å) and 4 Ce at 3.72 Å. C has 1 C at 1.31 Å and 5 Ce (1 at 2.47 and 4 at 2.71 Å).", "Formation energy: −0.125 eV per atom, from fcc Ce (space group Fm-3m) and graphite (space group P6_3/mmc).", "Magnetism: no moments. No lower state came from starting with parallel or opposed spins.", "Band gap (revPBE+D3): none, so it is a metal. The density of states at the Fermi level, averaged over about 0.1 eV, is 1.18 per eV per atom."]}, "run_times": {"this_calculation": ["revPBE+D3 single point, 10 runs: from 2 s (3 atoms, 800 k-points, light settings) to 49 s (6 atoms, 500 k-points, spin-polarised, light settings) on 4 vCPUs (Intel Xeon), summing to 1.9 min.", "revPBE+D3 relaxation, 2 runs (3 atoms): 19 s (800 k-points, 6 steps) and 30 s (5,488 k-points, 5 steps) on 4 vCPUs (Intel Xeon).", "revPBE+D3 single point with band energies (3 atoms, 1,024 k-points, bands at 399 k-points): 3 s on 4 vCPUs (AMD EPYC).", "s-dftd3, D3 dispersion energies at several volumes (3 atoms): 1 s on 4 vCPUs (Intel Xeon).", "Together these used 11 vCPU-minutes."]}}